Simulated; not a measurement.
{"formula": "Ag15In4Sb", "space_group": "P4/mmm", "property": "optical response and colour of a metal", "method": {"name": "r²SCAN", "program": "dft", "known_error": "In our tests on 21 metals, its reflectance near 633 nm missed the measured one by 4 percentage points in the median, but by 19 to 28 in copper, TiN and AuAl₂, and in an earlier test by 38 in VN."}, "notes": ["The spectrum is that of independent particles, without local fields or spin–orbit coupling. The free electrons' damping isn't calculated, but taken as 0.1 eV. The transitions between bands are smeared by 0.1 eV, and their lifetimes, which would smooth peaks and dips, are left out.", "A reflectance is a flat surface's at normal incidence, and the colour is that of its mirror reflection in daylight. They and ε are means over polarisations. The film is free-standing and has that mean ε, and the sunlight is AM1.5G. The sphere is far smaller than the wavelength, and a value for a range is a mean over photon energy.", "r²SCAN puts the filled d bands of Ag too high, so any transitions from them begin too low, in a true metal by some tenths of an eV.", "The lowest plasmon is taken as the first energy at which ε₁ rises through zero with an ε₂ under 2, or under 5 if that zero is sharp."], "structure": {"cell": {"a": 4.199, "c": 21.04}, "sites": [["Ag", "1a", 0, 0, 0], ["Ag", "2e", 0, 0.5, 0.5], ["Ag", "2g", 0, 0, 0.2027], ["Ag", "2g", 0, 0, 0.4009], ["Ag", "4i", 0, 0.5, 0.1039], ["Ag", "4i", 0, 0.5, 0.302], ["In", "2h", 0.5, 0.5, 0.2026], ["In", "2h", 0.5, 0.5, 0.4012], ["Sb", "1c", 0.5, 0.5, 0]], "relaxed_in": "r²SCAN", "starting_structure": "a calculated one from the Alexandria database"}, "values": {"unscreened_plasma_energy_of_free_electrons_eV": 6.81, "least_unscreened_plasma_energy_over_polarisations_eV": 6.05, "polarisation_of_plasmon_and_onset": "across c", "lowest_plasmon_eV": null, "interband_onset_eV": null, "reflectance_percent": {"450 nm": 66, "550 nm": 77, "633 nm": 83, "650 nm": 84}, "permittivity_at_633_nm": {"ε1": -19, "ε2": 8.6}, "interband_ε2": {"0.5 eV": 98, "0.75 eV": 46, "1 eV": 28, "1.25 eV": 24, "1.5 eV": 15, "2 eV": 7.5, "3 eV": 6.7, "5 eV": 3.9}, "plasmonic_quality_−ε1/ε2_at_633_nm": 2.2, "colour_CIELAB": {"L*": 90, "a*": 3, "b*": 8, "C*": 9}, "sunlight_absorbed_by_an_opaque_piece_percent": 18, "daylight_through_a_10_nm_film_percent": 37, "width_of_hyperbolic_range_eV": 0.0, "absorption_of_a_small_sphere_in_water_um2_per_um3": {"400 to 700 nm": 20, "700 to 1350 nm": 1.9}, "mean_interband_ε2_from_800_to_2500_nm": 36}, "ground_state": {"method": "r²SCAN", "program": "dft", "energy_above_hull_meV_per_atom": 36, "magnetic_order": "none"}, "notes_on_the_results": {"notes": ["The free electrons' plasma energy is 6.81 eV (7.2 across c and 6.1 along c). The plasmon is given for light polarised across c, where the crystal conducts best. That polarisation's ε₁ first rises through zero at 8.41 eV, but with an ε₂ of 2.1 that is too damped to count as a plasmon. With such a loss a zero counts only if its width is under a fifth of its energy, and this one's width is more than that energy. That polarisation has no plasmon up to 22 eV.", "Up to 8 eV, the mean ε₂ of the transitions between bands has a local peak of 8.4 at 2.6 eV. For light polarised across c, the ε₂ of the transitions between bands is already over 1 at 0.3 eV, the lowest energy that is looked at, so no onset is given.", "At 633 nm, depending on the polarisation, it reflects 82% across c and 86% along c, a contrast of 3 points by the unrounded values.", "The absorption of a small sphere of it in water has no strong, clear peak between 0.5 and 5 eV, but rises to 104 μm² per μm³ by 5 eV. The sphere's plasmon needs ε₁ near −3.5 and a small ε₂."]}, "run_times": {"this_property": ["r²SCAN single point with independent-particle optics (20 atoms, 162 k-points, 290 bands, k·p interpolation between the k-points): 7.0 min on 4 vCPUs (Intel Xeon)."]}}